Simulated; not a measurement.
{"formula": "Li4SnIrO6", "space_group": "C2", "property": "Mössbauer parameters", "of": {"nucleus": "119Sn"}, "method": {"name": "r²SCAN", "program": "dft", "known_error": "In our tests its isomer shifts missed 27 measured ones by 0.12 mm/s on average, and its splittings were typically a quarter off, and too large for tin(II)."}, "notes": ["The parameters are for atoms at rest. Velocities are for the γ ray of 23.87 keV. The splitting has the sign of eQVzz, for the excited level's tabulated quadrupole moment Q of −132 mb (Stone, IAEA, INDC(NDS)-0833, 2021).", "The hyperfine field rests on the calculated magnetic order, leaves out its orbital and dipolar parts, and isn't given as a value. At Sb in Pd₂MnSb it was 15% too large (Phys. Rev. C 13, OSTI 7362589).", "The isomer shift is against CaSnO₃ or SnO₂, from the density at the nucleus by a straight line that is fitted to the measured shifts of 27 sites. How well it ranks similar crystals hasn't been tested.", "Spin–orbit coupling is left out, which can move the gradients at and beside Sn and Ir. In our tests it moved some heavy elements' by next to nothing, and Bi's in Bi₂Se₃ by over half.", "The gradients are those of the magnetic state, whose order, uneven filling of the orbitals or slight distortion can give a site a gradient or an asymmetry that the structure's symmetry forbids.", "The remaining notes are on the crystal's structure and ground state.", "The ground state's two gaps alone don't show whether spin–orbit coupling has inverted the bands.", "The magnetic orders were compared without spin–orbit coupling, which is strong on Ir, and can change which is lowest.", "r²SCAN can choose the wrong magnetic order, or give one to a crystal that really has none."], "caution": "The crystal's structure or ground state is in some doubt; see the notes after the results.", "structure": {"cell": {"a": 5.264, "b": 9.075, "c": 5.132, "beta": 109.54}, "sites": [["Li", "2a", 0, 0, 0], ["Li", "2a", 0, 0.3168, 0], ["Li", "2a", 0, 0.622, 0], ["Li", "2b", 0, 0.1452, 0.5], ["Sn", "2b", 0, 0.8159, 0.5], ["Ir", "2b", 0, 0.4799, 0.5], ["O", "4c", 0.2282, 0.6452, 0.7335], ["O", "4c", 0.2484, 0.4751, 0.2622], ["O", "4c", 0.2425, 0.328, 0.7313]], "relaxed_in": "r²SCAN", "starting_structure": "a calculated one from the Open Quantum Materials Database"}, "values": {"sites": {"Sn": {"isomer_shift_mm_per_s": 0.43, "quadrupole_splitting_mm_per_s": -0.32, "Vzz_1e21_V_per_m2": 3.81, "asymmetry": 0.14, "Vzz_axis": "along c", "contact_hyperfine_field_T": null}}}, "ground_state": {"method": "r²SCAN", "program": "dft", "energy_above_hull_meV_per_atom": 22, "magnetic_order": "antiferromagnetic"}, "notes_on_the_results": {"notes": ["At Sn the calculation gives a contact hyperfine field of size 3.2 T.", "By Löwdin's projections, Sn's valence shell holds 0.87 s and 1.54 p electrons, of which the p orbital along the axis of Vzz holds 0.50 electrons, and the two across it 0.52 each on average. These counts move charge from anions to cations, so they compare only between sites with like neighbours, and to about 0.03 electron. In our tests an imbalance of under 0.2 electron followed the gradient poorly. In a few test crystals an s electron was worth about +3.6 mm/s of shift, and a p electron −0.4.", "The remaining notes are on the crystal's structure and ground state.", "Without a U, the gap in r²SCAN of a compound with moments on an open d shell can be several times too narrow."]}, "run_times": {"this_property": ["r²SCAN single point with electric field gradients (24 atoms, 160 k-points, spin-polarised): 34 s on 16 vCPUs (Intel Xeon).", "r²SCAN single point (24 atoms, 160 k-points, spin-polarised): 35 s on 16 vCPUs (Intel Xeon).", "Together these used 18 vCPU-minutes."]}}